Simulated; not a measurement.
{"formula": "YNi3Ga2", "space_group": "P6/mmm", "property": "Bader charges", "method": {"name": "r²SCAN, with Bader's analysis of the density", "program": "our DFT code", "known_error": "In our tests on over 100 crystals, our DFT code's and VASP's mean charges of an element differed by 0.01 e in the median, and by about 0.3 e at most, in perchlorates, where our DFT code's match a calculation with all the electrons."}, "notes": ["A Bader charge is not an oxidation state: in a salt it's usually smaller, and in an alloy it also counts how the atoms share the space.", "Our own script averages the atoms' charges, and gives any maximum of the density on a bond between two like atoms of a non-metal or metalloid to those atoms.", "Electrons between the atoms, as in an electride, count as an atom's unless the density has a maximum there.", "The remaining notes are on the crystal's structure and ground state.", "A crystal with this formula and space group has been made, but this one began from another, predicted structure, and needn't have the same arrangement of atoms."], "structure": {"cell": {"a": 5.182, "c": 3.773}, "sites": [["Y", "1a", 0, 0, 0], ["Ni", "3g", 0.5, 0, 0.5], ["Ga", "2c", "1/3", "2/3", 0]], "relaxed_in": "r²SCAN", "starting_structure": "a calculated one from the Alexandria database"}, "values": {"mean_charges_e": {"Y": 1.73, "Ni": -0.55, "Ga": -0.04}, "mean_basin_volumes_Å3": {"Y": 15.1, "Ni": 14.9, "Ga": 13.9}}, "ground_state": {"method": "r²SCAN", "program": "our DFT code", "energy_above_hull_meV_per_atom": 9, "magnetic_order": "none"}, "notes_on_the_results": {"notes": ["The remaining notes are on the crystal's structure and ground state.", "The crystal lies 9 meV per atom above another structure of this formula, one built by analogy with a form of TbNi₃Ga₂, in space group P-62m."]}, "run_times": {"this_property": ["Our DFT code, r²SCAN single point with Bader charges (6 atoms, 1,300 k-points): 30 s on 4 vCPUs (Intel Xeon)."]}}